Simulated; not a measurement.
{"formula": "CoPt5Zn4", "space_group": "P4/mmm", "property": "Bader charges", "method": {"name": "r²SCAN, with Bader's analysis of the density", "program": "our DFT code", "known_error": "In our tests on over 100 crystals, our DFT code's and VASP's mean charges of an element differed by 0.01 e in the median, and by about 0.3 e at most, in perchlorates, where our DFT code's match a calculation with all the electrons."}, "notes": ["A Bader charge is not an oxidation state: in a salt it's usually smaller, and in an alloy it also counts how the atoms share the space.", "Our own script averages the atoms' charges, and gives any maximum of the density on a bond between two like atoms of a non-metal or metalloid to those atoms.", "Electrons between the atoms, as in an electride, count as an atom's unless the density has a maximum there.", "The values leave out spin–orbit coupling.", "The remaining notes are on the crystal's structure and ground state.", "r²SCAN puts the magnetic metals Cr, Fe and Co too low in energy beside many of their compounds, so one that has been made can seem unstable, most of all where that element is among its competing phases.", "r²SCAN can give a metal moments that are too large, or that the real one lacks, and can choose the wrong order."], "caution": "The crystal's structure or ground state is in some doubt; see the notes after the results.", "values": {"mean_charges_e": {"Co": 0.64, "Pt": -0.65, "Zn": 0.66}, "mean_basin_volumes_Å3": {"Co": 10.0, "Pt": 17.9, "Zn": 10.1}}, "structure": {"cell": {"a": 2.816, "c": 17.664}, "sites": [["Co", "1a", 0, 0, 0], ["Pt", "1d", 0.5, 0.5, 0.5], ["Pt", "2h", 0.5, 0.5, 0.0982], ["Pt", "2h", 0.5, 0.5, 0.2995], ["Zn", "2g", 0, 0, 0.1989], ["Zn", "2g", 0, 0, 0.3997]], "relaxed_in": "r²SCAN", "starting_structure": "a calculated one from the Alexandria database"}, "ground_state": {"method": "r²SCAN", "program": "our DFT code", "energy_above_hull_meV_per_atom": 11, "magnetic_order": "ferromagnetic", "kind_of_order_is_decided_in_this_method": false}, "notes_on_the_results": {"notes": ["The remaining notes are on the crystal's structure and ground state.", "The magnetic order is undecided, since the lowest states are too close to rank with confidence."]}, "run_times": {"this_property": ["Our DFT code, r²SCAN single point with Bader charges (10 atoms, 676 k-points, spin-polarised): 20 s on 16 vCPUs (AMD EPYC)."]}}